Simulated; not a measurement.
{"formula": "NiRh5S8", "space_group": "F-43m", "property": "orbital make-up of the electronic states", "method": {"name": "r²SCAN, with Löwdin's projections of the states", "program": "our DFT code", "known_error": "In our tests on 61 crystals, our DFT code and VASP agreed within 0.05 eV on a centre and 1 point on a share nine times in ten, but another choice of orbitals often changes a share by 10 to 60% of itself, and typically moves a centre by 0.1 eV, or by 0.3 for an early metal's d and 0.7 for a metal's p."}, "notes": ["Our DFT code projects the states on free atoms' orbitals, made orthogonal by Löwdin's method, and our own script averages over energy, so counts and shares are approximate.", "A shell's centre is the mean energy of the middle 80% of its filled states, over all its element's atoms, and its marks are the means around their 10% and 90% points. Its count includes its share of the bonds, so a formally empty shell has one too.", "Energies are from the Fermi level, and states are counted down to −12 eV, or −17 for S 3p. A shell may have gaps between its marks, so its centre is a mean and needn't be a level. Weight in a distant band can pull a mark far out, and the centre too.", "Densities of states are of both spins, and are converged to about 5%, except beside narrow peaks and in dips. Those at the Fermi level are averaged over about 0.1 eV, so beside a steep edge they take in its tail.", "The rest of the states lies in shells that aren't named, such as most elements' outer s, or in no orbital, as between the atoms. Most metals' empty p shells aren't projected on, so their neighbours' counts and shares take in part of that weight."], "values": {"filled_shells": {"Ni 3d": {"electrons_per_atom": 8.7, "centre_eV": -1.85, "lower_mark_eV": -4.3, "upper_mark_eV": -0.6}, "Rh 4d": {"electrons_per_atom": 7.9, "centre_eV": -3.06, "lower_mark_eV": -5.9, "upper_mark_eV": -1.0}, "S 3p": {"electrons_per_atom": 4.4, "centre_eV": -4.55, "lower_mark_eV": -6.6, "upper_mark_eV": -1.3}}, "states_at_the_fermi_level_per_eV_per_atom": 0.66, "mean_states_per_eV_per_atom_in_ranges_from_the_fermi_level": {"−1.5 to 0 eV": 0.74, "−0.3 to 0 eV": 0.42, "0 to 0.3 eV": 0.55, "0 to 1.5 eV": 0.32}, "shares_at_the_fermi_level_percent": {"Rh 4d": 45, "S 3p": 38, "Ni 3d": 10, "the rest": 7}, "states_at_the_fermi_level_per_eV_per_atom_of_its_element": {"Ni 3d": 0.89, "Rh 4d": 0.84, "S 3p": 0.44}}, "structure": {"cell": {"a": 9.741}, "sites": [["Ni", "4a", 0, 0, 0], ["Rh", "4c", 0.25, 0.25, 0.25], ["Rh", "16e", 0.627, 0.627, 0.627], ["S", "16e", 0.3836, 0.3836, 0.3836], ["S", "16e", 0.8702, 0.8702, 0.8702]], "relaxed_in": "r²SCAN", "starting_structure": "a calculated one from the Alexandria database"}, "ground_state": {"method": "r²SCAN", "program": "our DFT code", "energy_above_hull_meV_per_atom": 37, "magnetic_order": "none"}, "notes_on_the_results": {"notes": ["Within 1.5 eV of the Fermi level the density of states, per eV and atom and averaged over about 0.1 eV, is highest (1.54) at the lower end of that range. Unaveraged, it is under 0.002, as in a gap or a very light band, from about +0.68 to +1.03 eV."]}, "run_times": {"this_property": ["Our DFT code, r²SCAN single point with density of states (14 atoms, 7×7×7 k-mesh, 12×12×12 k-mesh for the density of states): 24 s on 16 vCPUs (AMD EPYC)."]}}